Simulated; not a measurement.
{"formula": "ScGeSe", "space_group": "P4/nmm", "property": "orbital make-up of the electronic states", "method": {"name": "r²SCAN, with Löwdin's projections of the states", "program": "our DFT code", "known_error": "In our tests on 61 crystals, our DFT code and VASP agreed within 0.05 eV on a centre and 1 point on a share nine times in ten, but another choice of orbitals often changes a share by 10 to 60% of itself, and typically moves a centre by 0.1 eV, or by 0.3 for an early metal's d and 0.7 for a metal's p."}, "notes": ["Our DFT code projects the states on free atoms' orbitals, made orthogonal by Löwdin's method, and our own script averages over energy, so counts and shares are approximate.", "A shell's centre is the mean energy of the middle 80% of its filled states, over all its element's atoms, and its marks are the means around their 10% and 90% points. Its count includes its share of the bonds, so a formally empty shell has one too.", "Energies are from the Fermi level, and states are counted down to −17 eV. A shell may have gaps between its marks, so its centre is a mean and needn't be a level. Weight in a distant band can pull a mark far out, and the centre too.", "Densities of states are of both spins, and are converged to about 5%, except beside narrow peaks and in dips. Those at the Fermi level are averaged over about 0.1 eV, so beside a steep edge they take in its tail.", "The rest of the states lies in shells that aren't named, such as most elements' outer s, or in no orbital, as between the atoms. Most metals' empty p shells aren't projected on, so their neighbours' counts and shares take in part of that weight.", "The d shell of Sc is wide enough to take in part of the neighbours' states, so its weight in the filled states and at the Fermi level can be too high.", "These states are calculated without spin–orbit coupling, which would split Se 4p."], "structure": {"origin_choice": 2, "cell": {"a": 3.699, "c": 8.605}, "sites": [["Sc", "2c", 0.25, 0.25, 0.2817], ["Ge", "2a", 0.75, 0.25, 0], ["Se", "2c", 0.25, 0.25, 0.6235]], "relaxed_in": "r²SCAN", "starting_structure": "a calculated one from the Alexandria database"}, "values": {"filled_shells": {"Sc 3d": {"electrons_per_atom": 1.8, "centre_eV": null, "lower_mark_eV": null, "upper_mark_eV": -0.5}, "Ge 4s": {"electrons_per_atom": 1.4, "centre_eV": -8.23, "lower_mark_eV": -11.5, "upper_mark_eV": -3.1}, "Ge 4p": {"electrons_per_atom": 2.8, "centre_eV": null, "lower_mark_eV": null, "upper_mark_eV": -0.5}, "Se 4p": {"electrons_per_atom": 4.7, "centre_eV": -3.12, "lower_mark_eV": -5.0, "upper_mark_eV": -1.2}}, "states_at_the_fermi_level_per_eV_per_atom": 0.35, "mean_states_per_eV_per_atom_in_ranges_from_the_fermi_level": {"−1.5 to 0 eV": 0.49, "−0.3 to 0 eV": 0.36, "0 to 0.3 eV": 0.37, "0 to 1.5 eV": 0.23}, "shares_at_the_fermi_level_percent": {"Sc 3d": 42, "Ge 4p": 40, "Se 4p": 11, "Ge 4s": 4, "the rest": 3}, "states_at_the_fermi_level_per_eV_per_atom_of_its_element": {"Sc 3d": 0.44, "Ge 4s": 0.038, "Ge 4p": 0.42, "Se 4p": 0.12}}, "ground_state": {"method": "r²SCAN", "program": "our DFT code", "energy_above_hull_meV_per_atom": 140, "magnetic_order": "none"}, "notes_on_the_results": {"notes": ["Part of Sc 3d lies far down, among the s bands, which pull its lower mark down to −8.1 eV, and can pull its centre too, which comes out at −2.46 eV, so neither is given as a value.", "Part of Ge 4p lies far down, among the s bands, which pull its lower mark down to −8.8 eV, and can pull its centre too, which comes out at −3.11 eV, so neither is given as a value.", "Within 1.5 eV of the Fermi level the density of states, per eV and atom and averaged over about 0.1 eV, is highest (0.82) at −0.85 eV. It stays above half of that from −1.18 to −0.33 eV. Within 1.5 eV of the Fermi level it is lowest (0.12) at +0.75 eV."]}, "run_times": {"this_property": ["Our DFT code, r²SCAN single point with density of states (6 atoms, 400 k-points, 2,592-point k-mesh for the density of states): 25 s on 4 vCPUs (AMD EPYC)."]}}